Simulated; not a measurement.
{"formula": "ZrV6Sn4", "space_group": "R-3m", "property": "magnetic ground state among collinear orders", "method": {"name": "r²SCAN", "program": "dft", "known_error": "On metals of V to Ni other than oxides and halides in our tests, it told rightly whether a magnet has a net moment or is an antiferromagnet in 82 of 96, made strong magnets' net moments 14% too large on average, and gave moments to 13 of 22 that have no magnetic order. Its competing phases and elements may have used any of our builds. Put on one zero, their energies agreed within 0.13 meV per atom in nine of ten, but about one magnetic run in fifty ended in another state."}, "notes": ["The moments are spins alone, and a site's is that within a sphere whose radius is about 0.4 of its atom's shortest bond.", "The values with spin–orbit coupling rest on a further run, with no atom moved and the spins started along c. All the others leave it out.", "The polarisation is averaged over about 0.1 eV.", "Moments that are too large can reverse the polarisation's sign, as they do in iron.", "In our tests r²SCAN made most magnetic metals' net moments too large, a few by over half. A weak moment can be several times too large, and even a large one may not be real."], "caution": "Some of these results are doubtful; see the notes after them.", "values": {"magnetic_order": "ferrimagnetic", "kind_of_order_is_decided_in_this_method": false, "net_moment_μB_per_formula_unit": 0.34, "magnetisation_T": 0.021, "site_moments_μB": {"Zr": -0.03, "V": [0.72, -1.26]}, "spin_polarisation_at_fermi_level_percent": 17, "with_spin_orbit": {"sizes_of_spin_moments_μB": {"V": {"from": 0.73, "to": 1.26}}, "net_spin_moment_μB_per_formula_unit": 0.36}, "without_it_on_the_same_k_points": {"sizes_of_spin_moments_μB": {"V": {"from": 0.73, "to": 1.26}}, "net_spin_moment_μB_per_formula_unit": 0.37}, "list_of_orders": [{"order": "the ground state's order (spins opposed in 2/3 of the V–V pairs at 2.47 Å)", "energy_meV_per_magnetic_atom": -7.0}, {"order": "spins opposed in all of the V–V pairs at 2.47 Å (0.9 μB on only 2/3 of the V)", "energy_meV_per_magnetic_atom": -5.9}, {"order": "no moments", "energy_meV_per_magnetic_atom": 0}]}, "structure": {"cell": {"a": 5.504, "c": 21.868}, "sites": [["Zr", "3a", 0, 0, 0], ["V", "18h", 0.1528, 0.8472, 0.4391], ["Sn", "6c", 0, 0, 0.13], ["Sn", "6c", 0, 0, 0.3295]], "relaxed_in": "r²SCAN", "starting_structure": "a calculated one from the Open Quantum Materials Database"}, "ground_state": {"method": "r²SCAN", "program": "dft", "energy_above_hull_meV_per_atom": 39}, "notes_on_the_results": {"notes": ["By their coarse meshes of k-points, the list's energies can be several meV off.", "The magnetic order is undecided, since the lowest states are too close to rank with confidence. One of them has opposed spins and no net moment, and the values are for another. Spins are opposed in 2/3 of the V–V pairs at 2.52 Å and in 2/3 at 2.98 Å.", "This is the lowest state found from 14 collinear starts. The list's distances and energies, per V, are from rougher runs with fewer k-points, on the structure relaxed from parallel spins. With the two compared states relaxed and with the full k-points, this state lies 11.1 meV per V below the state without moments.", "In its magnetic order, a distortion strains the crystal by up to 0.4% and shifts atoms by up to 0.03 Å, which is averaged out in the structure that is given."]}}